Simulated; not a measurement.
{"formula": "NaOH", "space_group": "Pbcm", "property": "electric field gradients and quadrupole couplings", "method": {"name": "r²SCAN", "program": "dft", "known_error": "In our tests on 74 crystals, 83 quadrupole couplings of various elements lay typically 10% from the measured ones, and within 25% four times in five, though small ones can be far off."}, "notes": ["The gradients are for atoms at rest. Vzz is the tensor's principal value of largest size. A coupling is the size of eQVzz/h, for the isotope's tabulated quadrupole moment Q (Stone, IAEA, INDC(NDS)-0833, 2021).", "Our tests had no ²H. Where water or a CH₃, NH₃ or NH₄ group turns, a measured coupling is an average, and can be far smaller.", "The remaining notes are on the crystal's structure and ground state.", "The gap in r²SCAN is typically 20 to 30% too narrow, by our tests."], "values": {"sites": {"Na": {"Vzz_1e21_V_per_m2": -0.33, "asymmetry": 0.2, "Vzz_axis": "at 37° to its shortest bond (to O)", "isotope": "23Na", "quadrupole_coupling_size_MHz": 0.836, "highest_NQR_line_MHz": 0.421}, "O": {"Vzz_1e21_V_per_m2": 13.8, "asymmetry": 0.01, "isotope": "17O", "quadrupole_coupling_size_MHz": 8.53, "highest_NQR_line_MHz": 2.56}, "H": {"Vzz_1e21_V_per_m2": 4.38, "asymmetry": 0.01, "isotope": "2H", "quadrupole_coupling_size_MHz": 0.303, "highest_NQR_line_MHz": 0.228}}}, "structure": {"cell": {"a": 3.129, "b": 5.934, "c": 6.124}, "sites": [["Na", "4c", 0.1636, 0.25, 0], ["O", "4d", 0.2894, 0.5724, 0.25], ["H", "4d", 0.4522, 0.9835, 0.25]], "relaxed_in": "r²SCAN", "starting_structure": "a calculated one from the Materials Project"}, "ground_state": {"method": "r²SCAN", "program": "dft", "energy_above_hull_meV_per_atom": 0, "magnetic_order": "none"}, "run_times": {"this_property": ["r²SCAN single point with electric field gradients (12 atoms, 350 k-points): 7 s on 4 vCPUs (AMD EPYC)."]}}